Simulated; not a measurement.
{"formula": "GaSnO2Cl", "space_group": "P2_1/m", "property": "electric field gradients and quadrupole couplings", "method": {"name": "r²SCAN+rVV10", "program": "dft", "known_error": "In our tests on 74 crystals, 83 quadrupole couplings of various elements lay typically 10% from the measured ones, and within 25% four times in five, though small ones can be far off."}, "notes": ["The gradients are for atoms at rest. Vzz is the tensor's principal value of largest size. A coupling is the size of eQVzz/h, for the isotope's tabulated quadrupole moment Q (Stone, IAEA, INDC(NDS)-0833, 2021). A site's number counts its element's sites in the structure's order.", "Spin–orbit coupling is left out, which can move the gradients at and beside Sn. In our tests it moved some heavy elements' by next to nothing, and Bi's in Bi₂Se₃ by over half.", "The remaining notes are on the crystal's structure and ground state.", "The gap in r²SCAN+rVV10 is typically 20 to 30% too narrow, by our tests."], "caution": "Some of these results are doubtful; see the notes after them.", "structure": {"cell": {"a": 7.18, "b": 3.819, "c": 7.329, "beta": 96.96}, "sites": [["Ga", "2e", 0.1412, 0.25, 0.0905], ["Sn", "2e", 0.6375, 0.25, 0.1774], ["O", "2e", 0.3702, 0.25, 0.9849], ["O", "2e", 0.8792, 0.25, 0.9983], ["Cl", "2e", 0.1901, 0.25, 0.3864]], "relaxed_in": "r²SCAN+rVV10", "starting_structure": "a calculated one from the Alexandria database"}, "values": {"sites": {"Ga": {"Vzz_1e21_V_per_m2": -4.16, "asymmetry": 0.86, "isotope": "69Ga", "quadrupole_coupling_size_MHz": 17.2, "highest_NQR_line_MHz": 9.61}, "Sn": {"Vzz_1e21_V_per_m2": -18.6, "asymmetry": 0.3}, "O1": {"Vzz_1e21_V_per_m2": 2.07, "asymmetry": 0.92, "isotope": "17O", "quadrupole_coupling_size_MHz": 1.28, "highest_NQR_line_MHz": 0.343}, "O2": {"Vzz_1e21_V_per_m2": -2.37, "asymmetry": 0.08, "isotope": "17O", "quadrupole_coupling_size_MHz": 1.47, "highest_NQR_line_MHz": 0.44}, "Cl": {"Vzz_1e21_V_per_m2": 17.3, "asymmetry": 0.15, "Vzz_axis": "towards a neighbouring Ga", "isotope": "35Cl", "quadrupole_coupling_size_MHz": 34.2, "highest_NQR_line_MHz": 17.2}}}, "ground_state": {"method": "r²SCAN+rVV10", "program": "dft", "energy_above_hull_meV_per_atom": 91, "magnetic_order": "none"}, "notes_on_the_results": {"notes": ["By Löwdin's projections, Cl's p orbital along the axis of Vzz holds 1.62 electrons, and the two across it 1.90 each on average. These counts move charge from anions to cations, so they compare only between sites with like neighbours, and to about 0.03 electron. In our tests such counts followed large changes of a gradient, but not always those of about 10%.", "Where the asymmetry is near 1, Vzz's sign and axis say little."]}, "run_times": {"this_property": ["r²SCAN+rVV10 single point with electric field gradients (10 atoms, 192 k-points): 31 s on 4 vCPUs (Intel Xeon).", "r²SCAN+rVV10 single point (10 atoms, 192 k-points): 41 s on 4 vCPUs (Intel Xeon).", "Together these used 4.8 vCPU-minutes."]}}